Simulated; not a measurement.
{"formula": "BaAlNbO5", "space_group": "C2/c", "property": "point defect", "of": {"defect": "Al vacancy"}, "method": {"name": "r²SCAN supercell at one k-point, searched from several starting structures in PBEsol, corrected for its size, and set against HSE06's band edges", "program": "VASP 6.6.1, with our DFT code for the band edges and the permittivity, and pydefect 0.10.1 for the correction"}, "notes": ["Charges from +3 to −3 were calculated, in a supercell of 80 atoms whose images lie 10.6 Å apart. There, at one mean-value k-point, away from Γ, VASP relaxed 47 defect structures with PBEsol, and then, with r²SCAN, the best at each charge that the defect held. A relaxation stops, often at its first step in the second functional, once it is predicted to gain under 4 meV more in the first or 8 meV in the second, and that gain is counted. One that runs out of steps may have up to 50 meV left. The size correction (after Kumagai and Oba) uses a static permittivity of 13 to 146 by axis.", "At a charge of −1 or above, the vacancy's holes can bond the anions around it in many ways. So further starting structures brought those anions together, or moved one towards the empty site. The most promising new structures, if any, were also relaxed in r²SCAN, and count where it finds them clearly lower. A still lower one isn't ruled out.", "Only the nearest neighbours are listed, so longer bonds may be left out. In such a compound of Nb, HSE06's gap may be too wide as well as too narrow, and the levels' depths err with it. The edges' error also passes into the formation energies of charged states, and of those with a shallow or localised carrier.", "The remaining notes are on the crystal's structure and ground state.", "In a wide-gap oxide of Ti, V, Nb, Ta, Mo or W, the gap in r²SCAN is typically 0 to 15% below the measured edge of absorption, by our tests."], "caution": "Some of these results are doubtful; see the notes after them.", "structure": {"cell": {"a": 7.042, "b": 9.358, "c": 7.524, "beta": 114.39}, "sites": [["Ba", "4e", 0, 0.3321, 0.25], ["Al", "4e", 0, 0.6898, 0.25], ["Nb", "4a", 0, 0, 0], ["O", "4e", 0, 0.0556, 0.25], ["O", "8f", 0.0856, 0.1989, 0.605], ["O", "8f", 0.204, 0.4281, 0.8987]], "relaxed_in": "r²SCAN", "starting_structure": "a guess, made by putting other elements into a known structure and scaling its cell"}, "values": {"host_band_gap_eV": 4.48, "stable_charges": null, "transition_levels": [{"charges": "+3/+2", "above_valence_band_eV": 1.34, "below_conduction_band_eV": 3.14}, {"charges": "+2/+1", "above_valence_band_eV": null, "below_conduction_band_eV": null}, {"charges": "+1/-3", "above_valence_band_eV": null, "below_conduction_band_eV": null}], "formation_energy_with_fermi_level_at_valence_band_top_eV": {"+3": -1.31, "+2": 0.02, "+1": null, "0": 3.62, "-1": 5.28, "-3": 8.7}, "formation_energy_with_fermi_level_in_mid_gap_eV": 1.98, "growth_for_these_energies": {"favours_the_defect": "most", "chemical_potentials_from_elements_at_0_K_eV": {"Al": -6.63}, "in_equilibrium_with": ["the phases into which the crystal would decompose, in its place", "O₂ gas at 1000 K and 1 bar", "solid Ba₇Al₆₄O₁₀₃ from the Materials Project", "solid BaNb₂O₆ from the Materials Project", "solid Ba₅Nb₄O₁₅ from the Materials Project"]}, "opposite_growth": {"chemical_potentials_from_elements_at_0_K_eV": {"Al": -2.58}, "in_equilibrium_with": ["the phases into which the crystal would decompose, in its place", "solid Ba₇Al₆₄O₁₀₃ from the Materials Project", "solid BaNb₂O₆ from the Materials Project", "solid Ba₅Nb₄O₁₅ from the Materials Project", "solid Ba₉Nb₁₀O₃₀ from the Materials Project"], "adds_to_formation_energy_eV": 4.05}, "unpaired_electrons": {"+3": 0, "+2": 1, "+1": 0, "-3": 0}}, "ground_state": {"method": "r²SCAN", "program": "our DFT code", "energy_above_hull_meV_per_atom": 56, "magnetic_order": "none"}, "notes_on_the_results": {"notes": ["Aligned by the mean electrostatic potential, HSE06's valence-band top lies 0.74 eV below r²SCAN's, and its conduction-band bottom 0.32 eV above r²SCAN's, whose gap is 3.41 eV with the supercell's settings. Unless it is said below, a deep level stays put while those edges move, so its depth changes by that edge's shift.", "At a charge of −3, its 4 nearest O (at first 1.79 Å away) move by 0.3 to 0.6 Å outwards. At a charge of +2, with one unpaired electron and 78% of the atoms' spin on two O, one O atom nearby moves 2.2 Å, into the empty site, and then has 2 O at 1.34 to 1.37 Å. At a charge of +3, one O atom nearby moves 1.6 Å, into the empty site, and then has 2 O at 1.43 to 1.48 Å, while one other O atom moves 1.6 Å towards the site, and 4 atoms have between them formed 3 O–O bonds of 1.43 to 1.48 Å.", "At a charge of −1 it or the atoms near it can rearrange, but the best such structure that was found misses being stable by 0.05 eV where it comes nearest: one O atom nearby moves 2.8 Å, into the empty site, and then has 1 O at 1.48 Å.", "These energies put the crystal 56 meV per atom above its competing phases of other formulas, so it is taken as level with them, which narrows the chemical potentials' range or fixes them.", "The following capture's numbers are only for information, and aren't settled, since the energy of one of its two charges isn't. At a charge of +2 the defect can capture an electron from the conduction-band bottom, which frees 2.42 eV. The atoms then move, by 4.7 amu^½ Å in mass-weighted distance, and give 1.33 eV to phonons, so the emission peaks at 1.08 eV. Of that relaxation, 0.41 eV is the correction for the cell's size, mostly for the ions' polarisation beyond it. The motion and its forces are only those within the cell. By the forces that set off that motion, the phonons' mean energy is 87 meV, and so the Huang–Rhys factor is 15. That makes the band 0.80 eV wide at half its height in the cold, and 0.83 eV at 300 K. The two states' parabolas cross 0.22 eV up, which is the classical barrier to capture without light. Any error in HSE06's gap passes into these energies. This capture is at the level (+2/+1), 2.06 eV above the valence-band top and 2.42 eV below the conduction-band bottom. That isn't among the levels above, since the state at a charge of +1 misses being stable by 0.33 eV where it comes nearest. In that state, one O atom nearby moves 2.4 Å, into the empty site, and then has 2 O at 1.48 Å.", "The closed shell at a charge of +1 came out unstable beside a stable open one, from whose structure it wasn't started. So a lower form or spin of it may have been missed, and its energy and levels aren't settled. With the Fermi level at the valence-band top, Nb on Al's site and a distant vacancy of Nb together cost 1.2 eV less, so there this vacancy may turn into such a pair.", "These numbers aren't settled, and are only for information. The charges that came out stable are +3, +2 and −3. With the Fermi level at the valence-band top, the formation energy came out at 2.09 eV at a charge of +1. Counted from the valence-band top, the runs put the level (+2/−3) at 1.74 eV.", "With the Fermi level at the valence-band top, the formation energy is 7.35 eV at a charge of −2. By these runs that charge is never stable.", "O₂ is taken as no richer than at 1000 K and 1 bar, and all else is at 0 K. With the Fermi level less than 0.44 eV above the valence-band top, or less than 1.58 eV below the conduction-band bottom, its energy is below zero, so it would form until it had pushed the Fermi level back. No growth is in equilibrium with so unstable a crystal. Its own atoms' chemical potentials are on average 0.06 eV higher than those that are used, and one element's may be many times that, which would shift the formation energies, but not the levels."], "on_the_method": {"known_error": "This sort of defect wasn't checked systematically, but donors' levels deeper than 0.1 eV were 0.4 eV from measured ones on average, and anion vacancies' 0.6 eV; formation energies were 0.5 eV off for Schottky and Frenkel pairs, nearly all in halides, and a like calculation of neutral oxygen vacancies was 0.8 eV off."}}, "run_times": {"this_property": ["Our DFT code, r²SCAN single point (16 atoms, 45 k-points): 12 s on 4 vCPUs (Intel Xeon).", "Our DFT code, HSE06 single point with band energies (16 atoms, 24 k-points, bands at 5 k-points): 64 s on 16 vCPUs (Intel Xeon).", "Our DFT code, r²SCAN single point with band energies (16 atoms, 84 k-points, bands at 4 k-points): 24 s on 4 vCPUs (Intel Xeon).", "Our DFT code, r²SCAN DFPT Γ-point phonons, permittivity and Born charges with their ground state (16 atoms, 45 k-points, further k-points of its own for the field's response): 67 s on 16 vCPUs (Intel Xeon).", "Our DFT code, r²SCAN DFPT Γ-point phonons with their ground state (16 atoms, 160 k-points): 63 s on 16 vCPUs (Intel Xeon).", "pydefect, finite-size charge corrections, 63 runs: 2 to 7 s each on 4 vCPUs, summing to 3.4 min.", "Its runs, timed or not, include those on the perfect crystal, and any on an element, but not those behind its hull of competing phases."]}}